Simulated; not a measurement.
{"formula": "Ag2CdGeTeSe3", "space_group": "Cm", "property": "point defect", "of": {"defect": "F on Se's site", "site": ["Se", "2a", 0.8499, 0, 0.7087]}, "method": {"name": "HSE06 supercell at one k-point, with the atoms held where r²SCAN+rVV10 left them after a search in PBEsol, and corrected for its size", "program": "VASP 6.6.1, with our DFT code for the band gap and the permittivities, and pydefect 0.10.1 for the correction", "known_error": "Twenty donors' levels were 0.13 eV from measured ones on average, but the eight deeper than 0.1 eV were 0.3 off and the worst 1.2."}, "notes": ["Charges from +1 to −3 were calculated, in a supercell of 48 atoms whose images lie 11.2 Å apart. There, at one mean-value k-point, away from Γ, VASP relaxed 20 defect structures with PBEsol, and then, with r²SCAN+rVV10, the best at each charge that the defect held. A relaxation stops, often at its first step in the second functional, once it is predicted to gain under 4 meV more in the first or 8 meV in the second, and that gain is counted. One that runs out of steps may have up to 50 meV left. The size correction (after Kumagai and Oba) uses a static permittivity of 10.6 to 11.8 by axis, from our DFT code's perturbation theory with r²SCAN. That functional gives this crystal a direct gap of only 0.20 eV, so the permittivity is a rough one, from a coarse k-mesh that avoids the points of high symmetry. Of two sites it is on the one that is lowest at a charge of +1, by 0.04 eV in PBEsol. Its other charges were started only there, and on another site its levels may differ.", "A shallow level's depth isn't the hybrid's own, since the model takes its mass and permittivity from the study in r²SCAN.", "The remaining notes are on the crystal's structure and ground state.", "r²SCAN+rVV10 puts Cu's and Ag's filled d levels too high, so such a compound's gap is typically 0.6 to 1.1 eV too narrow, and can close."], "caution": "Some of these results are doubtful; see the notes after them.", "structure": {"cell": {"a": 8.529, "b": 8.358, "c": 7.38, "beta": 124.12}, "sites": [["Ag", "4b", 0, 0.2287, 0], ["Cd", "2a", 0.4705, 0, 0.4801], ["Ge", "2a", 0.9653, 0, 0.4816], ["Te", "2a", 0.3313, 0, 0.7476], ["Se", "2a", 0.8499, 0, 0.7087], ["Se", "4b", 0.3644, 0.2721, 0.2451]], "relaxed_in": "r²SCAN+rVV10", "starting_structure": "a calculated one from the Open Quantum Materials Database"}, "values": {"host_band_gap_eV": 0.7, "stable_charges": [1, 0], "transition_levels": [{"charges": "+1/0", "above_valence_band_eV": 0.69, "below_conduction_band_eV": 0.01, "kind": "shallow donor"}]}, "ground_state": {"method": "r²SCAN+rVV10", "program": "our DFT code", "energy_above_hull_meV_per_atom": 40, "magnetic_order": "none"}, "notes_on_the_results": {"notes": ["VASP then ran HSE06 on three of the defect's structures and on the perfect cell, with the atoms held. Those are the states that were stable in r²SCAN or might become so, and the hybrid hasn't tested any other charge. The valence-band top is the perfect cell's highest level, moved by r²SCAN's step from its k-point to the true top, and the gap of 0.7 eV is HSE06's by our DFT code. These values leave out spin–orbit coupling, which narrows the ground state's gap by 0.05 eV.", "As the Fermi level rises through the gap, the defect's charge goes from +1 to 0. (+1/0) is shallow: no deeper state of its electron was found, and a hydrogen-like model with a calculated band mass of 0.094 free-electron masses binds it by roughly 0.01 eV. No negative state was found to be stable in the gap (though the crossing (+1/−1) lies only 0.14 eV inside the conduction band).", "Counting from the valence-band top, the study from r²SCAN+rVV10's energies, in the same gap, has (+1/−1) at 0.60 eV.", "At a charge of +1, it has 1 Ge at 1.78 Å, where Se had 1 Ge at 2.37 Å, 2 Ag at 2.61 Å and 1 Cd at 2.68 Å (of which 2 Ag are now 3.84 to 3.90 Å away and 1 Cd is now 3.07 Å away), and lies 0.8 Å off the site, and 2 Ag atoms have moved 0.8 Å away from the defect's site.", "With so narrow a gap in r²SCAN the bands are far from parabolic, so the band mass is rough, and so is a shallow level's depth. Only the nearest neighbours are listed, so longer bonds may be left out."]}, "run_times": {"this_property": ["Our DFT code, r²SCAN single point, 2 runs (8 atoms): 15 s (45 k-points) and 33 s (180 k-points) on 4 vCPUs (Intel Xeon).", "Our DFT code, r²SCAN single point with band energies (8 atoms, 96 k-points, bands at 194 k-points): 19 s on 16 vCPUs (AMD EPYC).", "Our DFT code, r²SCAN single point with band energies, 3 runs (8 atoms): from 17 s (96 k-points, bands at 5 k-points) to 20 s (100 k-points, bands at 4 k-points) on 4 vCPUs, summing to 56 s.", "Our DFT code, HSE06 single point with band energies, 2 runs (8 atoms, 75 k-points): 2.3 min (bands at 1 k-point) and 3.0 min (bands at 5 k-points) on 16 vCPUs (AMD EPYC).", "Our DFT code, HSE06 single point (8 atoms, 75 k-points): 2.0 min on 16 vCPUs (AMD EPYC).", "Our DFT code, r²SCAN DFPT permittivity and Born charges with their ground state (8 atoms, 36 k-points): 2.0 min on 16 vCPUs (AMD EPYC).", "Our DFT code, r²SCAN DFPT Γ-point phonons with their ground state (8 atoms, 36 k-points): 11 min on 16 vCPUs (AMD EPYC).", "pydefect, finite-size charge corrections, 26 runs: 2 to 3 s each on 4 vCPUs (AMD EPYC), summing to 62 s.", "Its runs, timed or not, include those on the perfect crystal, and the semilocal search for the defect's structures."]}}